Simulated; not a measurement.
{"formula": "Ho2Zn(SO4)2(TeO3)2", "space_group": "P-1", "property": "large polarons", "method": {"name": "r²SCAN, by Fröhlich's model and Feynman's solution of it, from the band masses, the Born charges and the vibrations at Γ", "program": "our DFT code", "known_error": "In our tests on six simple semiconductors and halides, the electrons' coupling lay within 20% of the value that follows from measurements in five (listed by Devreese, arXiv:cond-mat/0004497) and was half of it in CuCl (whose measured phonon we took from memory), and holes, edges of d or f bands and compounds of Pb, Bi or Po weren't tested; none of those tests used our PAW files with 4f in the core."}, "notes": ["Spin–orbit coupling is left out. Where an edge is made of the levels of Te, other than s levels, it can change that carrier's mass severalfold, and the other values change with the mass.", "With 4f held in the core, the band edges are those of the other electrons, and the real crystal may have a 4f level between them.", "Masses are in electron masses, at the polar phonons' energy from each band edge, and α is the Fröhlich coupling. The model leaves out short-range forces, which can trap a carrier whatever its α.", "Here k is in the reciprocal vectors of the cell that is given.", "The remaining notes are on the crystal's structure and ground state.", "Ho is calculated as trivalent, with its 4f electrons held in the core, so their moment and levels are left out. Its PAW file is pslibrary's, regenerated with an added f projector that was set by agreement with VASP.", "The gap in r²SCAN is usually too narrow, but the 4f levels that are left out, above all Pr's and Tb's, can really lie inside a wide gap, and make the real one narrower still.", "The ground state's values with spin–orbit coupling are our DFT code's without it, plus the changes that VASP finds in r²SCAN, since our DFT code can't add it with our PAW files that hold 4f electrons in the core."], "structure": {"cell": {"a": 5.232, "b": 7.776, "c": 8.055, "alpha": 64.27, "beta": 73.24, "gamma": 85.44}, "sites": [["Ho", "2i", 0.0775, 0.2518, 0.5177], ["Zn", "1a", 0, 0, 0], ["Te", "2i", 0.4847, 0.7255, 0.1625], ["S", "2i", 0.2408, 0.7538, 0.7483], ["O", "2i", 0.1092, 0.5913, 0.751], ["O", "2i", 0.1336, 0.77, 0.9304], ["O", "2i", 0.1785, 0.9249, 0.5865], ["O", "2i", 0.2479, 0.5593, 0.3958], ["O", "2i", 0.2487, 0.923, 0.1686], ["O", "2i", 0.2783, 0.1943, 0.7459], ["O", "2i", 0.4686, 0.2672, 0.2871]], "relaxed_in": "r²SCAN", "starting_structure": "a calculated one from the Materials Project"}, "values": {"electron_frohlich_coupling": 5.5, "electron_polaron_binding_meV": 327, "electron_polaron_mass_m_e": null, "hole_frohlich_coupling": 7.93, "hole_polaron_binding_meV": null, "hole_polaron_mass_m_e": null, "mean_longitudinal_polar_phonon_meV": 55}, "ground_state": {"method": "r²SCAN", "program": "our DFT code", "energy_above_hull_meV_per_atom": 0, "magnetic_order_without_4f_moments": "none"}, "notes_on_the_results": {"notes": ["ε∞ is 3.31 and ε₀ is 9.23, and 1/ε∞ − 1/ε₀, as a mean over directions, is 0.193. The longitudinal polar modes that screen most lie between 26 and 147 meV. One mean stands for them only roughly.", "Electrons, at the zone-boundary point k = (0.5, −0.5, 0): the conductivity mass is 2.6, and α uses ⟨√m⟩² = 2.9. Summed over the polar modes, α is 5.50, and with a mean phonon of 55 meV the length √(ħ/2mω) is 4.9 Å. The polaron is bound by 327 meV, and its mass is 19. With the band's anisotropy, the coupling adds to the polaron's mass, to first order, as α = 7.08 would in a round band. By direction and band, the masses run from about 1.1 to 9.4 or more, so one mass stands for them only roughly. The polaron's mass counts as no value, since at so strong a coupling it rises steeply with any error in α, and the carrier may trap itself.", "Holes, at the zone-boundary point k = (0, 0, 0.5): the conductivity mass is 4.9, and α uses ⟨√m⟩² = 6.1. Summed over the polar modes, α is 7.93, and with a mean phonon of 54 meV the length √(ħ/2mω) is 3.4 Å. The polaron is bound by 519 meV, and its mass is 320. With the band's anisotropy, the coupling adds to the polaron's mass, to first order, as α = 12.07 would in a round band. By direction and band, the masses run from about 1.5 to 22 or more, so one mass stands for them only roughly. The polaron's binding and mass count as no value, since so strongly coupled a carrier may well trap itself and hop, which a large polaron's model doesn't describe. Many carriers would lie further from the edge than the band was followed, so the conductivity mass and the polaron's mass are rough.", "Each band within 0.12 eV of an edge is calculated out to 0.4 Å⁻¹ from it, and interpolated smoothly between the calculated directions. The conductivity mass is from the carriers' mean squared speed in those bands, by Boltzmann's weights. Their kT is set to two fifths of the phonons' energy, so that a parabolic band's current would be carried at that energy.", "For the coupling and the range of masses, a band is taken as a parabola in each direction, which understates α and the polaron's mass where it flattens further out. Where it doesn't reach the phonons' energy, the parabola is fitted where it comes nearest to that, and is rough. In the coupling, a split-off band counts by its Boltzmann factor at 300 K, or is left out if it's over 0.04 eV away and flat in some direction. A polaron's mass is the conductivity mass times the factor that Feynman's whole solution gives for the ellipsoid that best fits its band."]}, "run_times": {"this_property": ["Our DFT code, r²SCAN DFPT Γ-point phonons, permittivity and Born charges with their ground state (21 atoms, 45 k-points): 18 min on 16 vCPUs (Intel Xeon).", "Our DFT code, r²SCAN single point with band energies, 3 runs (21 atoms, 45 k-points): from 8 s (bands at 8 k-points) to 26 s (bands at 189 k-points) on 16 vCPUs (Intel Xeon), summing to 46 s.", "Together these used 4.9 vCPU-hours."]}}